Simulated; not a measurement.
{"formula": "RbBeAs", "space_group": "C2/m", "property": "relaxed structure and formation energy", "method": {"name": "r²SCAN+rVV10", "program": "dft"}, "notes": ["A learned potential took the relaxation's first steps, and DFT finished it. No distortion of lower symmetry was looked for, except any that an order of spins or orbitals brings, so the crystal may be unstable against one.", "The hull is built from a list of measured and predicted phases of these elements, in the same method. Most of those were relaxed by a learned potential and then loosely by DFT, which in a few left the potential's cell as it was.", "The formation energy is relative to bcc Rb, hcp Be and grey As.", "The gap in r²SCAN+rVV10 is typically 20 to 30% too narrow, by our tests."], "values": {"formation_energy_eV_per_atom": -0.556, "energy_above_hull_meV_per_atom": 0, "cohesive_energy_eV_per_atom": 3.15, "band_gap_eV": 1.94, "gap_is_direct": false, "least_direct_gap_eV": 1.96, "density_g_per_cm3": 3.61, "volume_Å3_per_atom": 25.99, "magnetic_order": "none", "dimensions_of_bonding": 3, "is_polar": false, "nearest_neighbours_Å": {"Be–As": 2.21, "Rb–Be": 3.33}, "neighbours": {"Rb": "5 Be (1 at 3.33 and 4 at 3.75 to 3.98 Å), 7 As at 3.54 to 3.93 Å and 4 Rb (3 at 3.84 and 1 at 3.99 Å)", "Be": "3 As (2 at 2.21 and 1 at 2.24 Å), 2 Be at 2.25 Å and 4 Rb (1 at 3.33, 1 at 3.75 and 2 at 3.80 Å)", "As": "3 Be (2 at 2.21 and 1 at 2.24 Å) and 7 Rb at 3.54 to 3.93 Å"}, "lowest_mixture_of_other_formulas": [{"formula": "RbBe4As3", "space_group": "P4/mmm", "share_of_atoms": 0.533, "formation_energy_eV_per_atom": -0.36, "structure_is_by_analogy": true}, {"formula": "Rb4BeAs2", "space_group": "R-3m", "share_of_atoms": 0.467, "formation_energy_eV_per_atom": -0.532, "structure_is_by_analogy": true}], "energy_above_that_mixture_meV_per_atom": -116}, "structure": {"cell": {"a": 13.429, "b": 3.836, "c": 6.282, "beta": 105.46}, "sites": [["Rb", "4i", 0.0902, 0, 0.3089], ["Be", "4i", 0.2163, 0, 0.9182], ["As", "4i", 0.3603, 0, 0.1987]], "relaxed_in": "r²SCAN+rVV10", "before_relaxation": {"source": "a calculated one from the Open Quantum Materials Database", "space_group": "C2/m", "cell": {"a": 13.628, "b": 3.863, "c": 6.432, "beta": 105.98}, "sites": [["Rb", "4i", 0.0922, 0, 0.3111], ["Be", "4i", 0.2163, 0, 0.9221], ["As", "4i", 0.3601, 0, 0.1981]]}}, "notes_on_the_results": {"notes": ["Through its 3 As, Be shares edges with 2 Be, and corners with 2 Be (Be–As–Be 121°). That count leaves out Rb.", "Estimates put some other structures of this formula higher. They rest partly on a stored DFT result in the DFT code's r²SCAN, shifted by a fit to the scale of the DFT code's r²SCAN+rVV10, and partly on a structure that a learned potential relaxed, and DFT didn't. The nearest are in space groups P6_3/mmc and P4/nmm, and are estimated to lie about 75 and 120 meV per atom higher.", "The relaxed crystal is itself among the listed phases, one from OQMD.", "No moments survive from a start with parallel spins.", "The band gap is indirect, from the zone-boundary point k = (1, 0, 0) to Γ. The least direct gap lies at Γ. Here k is in the reciprocal axes of the conventional cell."], "on_the_method": {"known_error": "On compounds with a large volume per atom in our tests, it missed measured formation enthalpies by 0.06 eV per atom and volumes by 1.7% on average. Its competing phases and elements may have used any of our builds. Put on one zero, their energies agreed within 0.13 meV per atom in nine of ten, but about one magnetic run in fifty ended in another state."}}, "run_times": {"relaxation_and_ground_state": ["The learned potential PET-MAD, first guess at the structure, which DFT may not use (6 atoms): 16 s on 4 vCPUs (Intel Xeon).", "r²SCAN+rVV10 single point, 2 runs (6 atoms): 7 s (72 k-points, spin-polarised) and 9 s (240 k-points) on 4 vCPUs (AMD EPYC).", "r²SCAN+rVV10 relaxation (6 atoms, 72 k-points, 5 steps): 8 s on 4 vCPUs (AMD EPYC).", "r²SCAN+rVV10 single point with band energies, 2 runs (6 atoms, 72 k-points): 7 s (bands at 50 k-points) and 8 s (bands at 137 k-points) on 4 vCPUs (AMD EPYC).", "Together these used 3.7 vCPU-minutes."]}}